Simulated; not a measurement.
{"formula": "BaCu3Ti4O12", "space_group": "Im-3", "property": "refractive index and optical absorption", "method": {"name": "r²SCAN by independent particles, moved to HSE06's gap, without excitons, local fields, phonons or spin–orbit coupling", "program": "dft", "known_error": "We have no test on magnets, and in our tests on 54 other crystals with direct gaps over 1.2 eV, it missed the refractive index measured below the gap by 3% on average."}, "notes": ["The onsets share the error of HSE06's gap. In our tests on nine magnetic oxides of copper, HSE06's gap was always wider than the measured one, by 1.4 eV on average.", "The remaining notes are on the crystal's structure and ground state.", "r²SCAN can choose the wrong magnetic order, or give one to a crystal that really has none."], "caution": "Some of these results are doubtful; see the notes after them.", "structure": {"cell": {"a": 7.484}, "sites": [["Ba", "2a", 0, 0, 0], ["Cu", "6b", 0, 0.5, 0.5], ["Ti", "8c", 0.25, 0.25, 0.25], ["O", "24g", 0, 0.1832, 0.3089]], "relaxed_in": "r²SCAN", "starting_structure": "a calculated one from the Open Quantum Materials Database"}, "values": {"refractive_index_at_long_wavelengths": 2.38, "electronic_permittivity": 5.66, "refractive_index_at_589_nm": 2.49, "abbe_number": 16, "onset_of_direct_absorption_at_1_per_μm_eV": 3.53, "onset_above_band_gap_eV": 0.29, "onset_of_direct_absorption_at_10_per_μm_eV": 3.58, "direct_absorption_at_589_nm_per_μm": 0, "efficiency_of_an_ideal_solar_cell_0.5_μm_thick_by_direct_absorption_percent": 1.3}, "ground_state": {"method": "r²SCAN", "program": "dft", "energy_above_hull_meV_per_atom": 87, "magnetic_order": "antiferromagnetic"}, "notes_on_the_results": {"notes": ["Every transition is moved up by 2.00 eV, which makes the least direct gap 3.28 eV, as in HSE06. The band gap in HSE06 is 3.24 eV, and without phonons nothing is absorbed between the two.", "The transition across r²SCAN's least direct gap is forbidden or nearly so: its Kane energy 2|p|²/m is under 0.01 eV. The first transition at that point whose mean Kane energy is 1 eV or more lies 2.40 eV higher.", "Up to 10 eV, the mean ε₂, smoothed by 0.1 eV, has peaks of 3.0 at 3.7 eV, 7.3 at 5.1 eV, 8.4 at 5.9 eV and 5.0 at 8.1 eV.", "The shift exceeds the gap that it corrects, so the strength of the absorption near the edge is uncertain. Where that absorption is strong, the index is uncertain too, even at long wavelengths. In a magnet one shift for all transitions is crude, and those within an ion's own shell, which colour many such crystals, are missing.", "The remaining notes are on the crystal's structure and ground state.", "Without a U, the gap in r²SCAN of a compound with moments on an open d shell can be several times too narrow."]}, "run_times": {"this_property": ["HSE06 single point with band energies (40 atoms, 3×3×3 k-mesh, bands at 3 k-points, spin-polarised): 60 s on 32 vCPUs (AMD EPYC).", "r²SCAN single point with independent-particle optics (40 atoms, 108 k-points, 337 bands, k·p interpolation between the k-points, spin-polarised): 1.7 min on 16 vCPUs (AMD EPYC).", "r²SCAN single point with independent-particle optics (40 atoms, 108 k-points, 1 k-point for the optics, 99 empty bands, spin-polarised): 34 s on 16 vCPUs (AMD EPYC).", "Together these used 69 vCPU-minutes."]}}